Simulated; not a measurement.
{"formula": "C13H10FNO", "space_group": "P-1", "property": "refractive index and optical absorption", "method": {"name": "r²SCAN+rVV10 by independent particles, moved to HSE06's gap, without excitons, local fields, phonons or spin–orbit coupling", "program": "dft", "known_error": "In our tests on three crystals of molecules or rare-gas atoms the refractive index was 6 to 9% too high, partly because their relaxed cells are denser than the measured ones."}, "notes": ["Local fields, which are strong in a molecule or a molecular ion, would lower the index most along its bonds, and can halve the birefringence, though they hardly changed a carbonate's.", "The onsets rest on HSE06's gap, which is too narrow in such crystals, and leave out excitons, which lower a real edge and so take back much of that error, or reverse it. In our two tests, that gap lay 0.3 and 0.4 eV above the measured edge of absorption.", "Coordinates of k are in the reciprocal axes of the conventional cell.", "The remaining notes are on the crystal's structure and ground state.", "In a crystal of molecules, the gap in r²SCAN+rVV10 was typically 35 to 45% narrower than by G₀W₀ in our tests."], "structure": {"cell": {"a": 5.35, "b": 7.398, "c": 12.704, "alpha": 71.47, "beta": 81.09, "gamma": 89.67}, "sites": [["C", "2i", 0.0413, 0.2244, 0.3671], ["C", "2i", 0.0725, 0.6851, 0.8156], ["C", "2i", 0.1273, 0.6917, 0.704], ["C", "2i", 0.149, 0.2393, 0.1453], ["C", "2i", 0.204, 0.1854, 0.8162], ["C", "2i", 0.212, 0.194, 0.7047], ["C", "2i", 0.2607, 0.147, 0.3312], ["C", "2i", 0.3155, 0.1545, 0.2194], ["C", "2i", 0.378, 0.6413, 0.3444], ["C", "2i", 0.3839, 0.6523, 0.233], ["C", "2i", 0.4071, 0.2617, 0.8479], ["C", "2i", 0.4179, 0.2525, 0.9659], ["C", "2i", 0.4201, 0.2812, 0.6244], ["H", "2i", 0.0316, 0.2643, 0.995], ["H", "2i", 0.0411, 0.1154, 0.878], ["H", "2i", 0.0562, 0.1315, 0.6809], ["H", "2i", 0.2044, 0.6243, 0.8727], ["H", "2i", 0.2151, 0.574, 0.4067], ["H", "2i", 0.2967, 0.6307, 0.6736], ["H", "2i", 0.228, 0.5935, 0.2073], ["H", "2i", 0.3859, 0.0789, 0.39], ["H", "2i", 0.425, 0.2879, 0.5376], ["H", "2i", 0.4849, 0.0927, 0.1905], ["O", "2i", 0.3779, 0.7459, 0.0006], ["N", "2i", 0.1892, 0.2453, 0.0321], ["F", "2i", 0.0101, 0.7814, 0.5239]], "relaxed_in": "r²SCAN+rVV10", "starting_structure": "a measured one from the Crystallography Open Database"}, "values": {"refractive_index_at_long_wavelengths": 1.83, "electronic_permittivity": 3.36, "refractive_index_at_589_nm": 1.89, "refractive_index_at_589_nm_by_polarisation": {"nearly perpendicular to the ac plane": 1.61, "at 8° from a": 1.92, "at 18° from c": 2.12}, "birefringence_at_long_wavelengths": 0.43, "birefringence_at_589_nm": 0.501, "abbe_number": 18, "onset_of_direct_absorption_at_1_per_μm_eV": 4.16, "onset_above_band_gap_eV": 0.1, "onset_of_direct_absorption_at_10_per_μm_eV": 4.17, "direct_absorption_at_589_nm_per_μm": 0, "efficiency_of_an_ideal_solar_cell_0.5_μm_thick_by_direct_absorption_percent": 0.0}, "ground_state": {"method": "r²SCAN+rVV10", "program": "dft", "energy_above_hull_meV_per_atom": 219, "magnetic_order": "none"}, "notes_on_the_results": {"notes": ["Every transition is moved up by 0.79 eV, which makes the least direct gap 4.16 eV, as in HSE06. The band gap in HSE06 is 4.06 eV, and without phonons nothing is absorbed between the two.", "The transition across r²SCAN+rVV10's least direct gap, at the zone-boundary point k = (0.5, 0.5, 0.5), is weak: its Kane energy 2|p|²/m is 0.70 eV, as a mean over polarisations. That is summed over the 2 transitions within about 0.03 eV of the lowest. The first transition at that point whose mean Kane energy is 1 eV or more lies 0.20 eV higher. But absorption is strong just above that gap, so the transition across the least direct gap doesn't describe the edge.", "Some polarisation reaches 1 per μm at 4.16 eV, and at 4.83 eV all of them do, a spread of 0.66 eV. The first polarisation lies at 15° from c and the last at 23° from b, 68° apart. In between, the strongest absorption falls back to 0.54 per μm, at 4.56 eV.", "Up to 11 eV, the mean ε₂, smoothed by 0.1 eV, has peaks of 4.0 at 4.3 eV, 4.5 at 5.5 eV, 6.5 at 6.3 eV and 0.93 at 7.9 eV.", "The remaining notes are on the crystal's structure and ground state.", "Its volume ends 8% smaller than in the measured structure from which it began. The calculation leaves out thermal and zero-point expansion."]}, "run_times": {"this_property": ["HSE06 single point with band energies (52 atoms, 12 k-points, bands at 6 k-points): 38 s on 16 vCPUs (Intel Xeon).", "r²SCAN+rVV10 single point with independent-particle optics (52 atoms, 36 k-points, 18-point k-mesh for the optics, 199 bands, k·p interpolation between the k-points): 51 s on 16 vCPUs (Intel Xeon).", "r²SCAN+rVV10 single point with independent-particle optics (52 atoms, 36 k-points, 1 k-point for the optics, 71 empty bands): 34 s on 16 vCPUs (Intel Xeon).", "Together these used 33 vCPU-minutes."]}}